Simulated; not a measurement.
{"formula": "Rb2HfO3", "space_group": "Cmcm", "property": "spin–orbit splittings at the band edges", "method": {"name": "r²SCAN with spin–orbit coupling", "program": "dft", "known_error": "In our tests on 11 semiconductors with no atom heavier than tellurium, r²SCAN's split-off energies were typically 5% under the measured ones (in Carrier and Wei, arXiv:cond-mat/0403409), while its gaps are usually too narrow, and its spin splittings have had only one test against measurement (Sakano et al., arXiv:1205.3005)."}, "notes": ["The bands, and so the gap, were made self-consistent with spin–orbit coupling, with no atom moved.", "The crystal has an inversion, which with time reversal keeps every level twofold, so no band's spins are split.", "Coordinates of k are in the reciprocal axes of the conventional cell.", "The remaining notes are on the crystal's structure and ground state.", "The gap in r²SCAN is typically 20 to 30% too narrow, by our tests."], "structure": {"cell": {"a": 10.738, "b": 7.4, "c": 5.834}, "sites": [["Rb", "8g", 0.1623, 0.1419, 0.25], ["Hf", "4c", 0, 0.5859, 0.25], ["O", "4c", 0, 0.8429, 0.25], ["O", "8e", 0.3759, 0, 0]], "relaxed_in": "r²SCAN", "starting_structure": "a calculated one, made by putting other elements into a structure from the Materials Project or the Crystallography Open Database and relaxing it with the learned potential PET-OMat"}, "values": {"r²SCAN_gap_without_the_coupling_eV": 4.22, "r²SCAN_gap_with_the_coupling_eV": 4.22, "valence_top_at": "zone-boundary point k = (1, 0, 0)", "conduction_bottom_at": "Γ", "valence_spin_splitting_meV": 0, "valence_spin_splitting_coefficient_α_eV_Å": 0, "conduction_spin_splitting_meV": 0, "conduction_spin_splitting_coefficient_α_eV_Å": 0}, "ground_state": {"method": "r²SCAN", "program": "dft", "energy_above_hull_meV_per_atom": 0, "magnetic_order": "none"}, "notes_on_the_results": {"notes": ["Without the coupling, neither edge is a threefold level that lies clear of the other bands, so no split-off energy is given."]}, "run_times": {"this_property": ["r²SCAN+SOC single point with band energies (12 atoms, 36 k-points, with a search for the band edges over many further k-points): 22 s on 16 vCPUs (Intel Xeon)."]}}